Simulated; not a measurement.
{"formula": "Zr2CTe", "space_group": "R3m", "property": "relaxed structure and formation energy", "method": {"name": "r²SCAN", "program": "dft", "known_error": "On compounds other than oxides and halides in our tests, it missed measured formation enthalpies by 0.06 eV per atom and volumes by 1.6% on average. Its competing phases and elements may have used any of our builds. Put on one zero, their energies agreed within 0.13 meV per atom in nine of ten, but about one magnetic run in fifty ended in another state."}, "notes": ["A learned potential took the relaxation's first steps, and DFT finished it. No distortion of lower symmetry was looked for, except any that an order of spins or orbitals brings, so the crystal may be unstable against one.", "The values with spin–orbit coupling rest on a further run, with no atom moved. All the others leave it out.", "The hull is built from a list of measured and predicted phases of these elements, in the same method. Most of those were relaxed by a learned potential and then loosely by DFT, which in a few left the potential's cell as it was.", "In our tests the cohesive energies of 22 transition metals missed by 0.4 eV per atom on average, and a compound carries its elements' errors in proportion.", "The states at the Fermi level are averaged over about 0.1 eV.", "A label such as Zr1 counts that element's sites, in the structure's order.", "The formation energy is relative to ω-Zr (lower in r²SCAN than its usual form), graphite and trigonal Te."], "caution": "Some of these results are doubtful; see the notes after them.", "structure": {"cell": {"a": 3.547, "c": 20.045}, "sites": [["Zr", "3a", 0, 0, 0], ["Zr", "3a", 0, 0, 0.2146], ["C", "3a", 0, 0, 0.6037], ["Te", "3a", 0, 0, 0.7728]], "relaxed_in": "r²SCAN", "before_relaxation": {"source": "a calculated one from the Alexandria database", "space_group": "R3m", "cell": {"a": 3.549, "c": 20.166}, "sites": [["Zr", "3a", 0, 0, 0], ["Zr", "3a", 0, 0, 0.2146], ["C", "3a", 0, 0, 0.6044], ["Te", "3a", 0, 0, 0.7728]]}}, "values": {"formation_energy_eV_per_atom": -1.03, "energy_above_hull_meV_per_atom": 19, "cohesive_energy_eV_per_atom": 6.35, "band_gap_eV": 0.0, "states_at_fermi_level_per_eV_per_atom": 0.18, "unenhanced_sommerfeld_coefficient_mJ_per_K2_per_mol_of_atoms": 0.42, "density_g_per_cm3": 7.34, "volume_Å3_per_atom": 18.2, "magnetic_order": "none", "formation_energy_with_spin_orbit_eV_per_atom": -1.027, "band_gap_with_spin_orbit_eV": 0.0, "states_at_fermi_level_with_spin_orbit_per_eV_per_atom": 0.18, "dimensions_of_bonding": 3, "is_polar": true, "nearest_neighbours_Å": {"Zr–C": 2.33, "Zr–Te": 2.95}, "neighbours": {"Zr1": "3 C at 2.41 Å, 3 Te at 2.95 Å and 9 Zr (3 at 3.14 and 6 at 3.55 Å) [ZrC₃Te₃ trigonal prism]", "Zr2": "3 C at 2.33 Å, 3 Te at 2.99 Å and 9 Zr (3 at 3.14 and 6 at 3.55 Å) [ZrC₃Te₃ octahedron, angles 73 to 99°]", "C": "6 Zr (3 at 2.33 and 3 at 2.41 Å)", "Te": "6 Zr (3 at 2.95 and 3 at 2.99 Å)"}, "lowest_mixture_of_other_formulas": [{"formula": "ZrC", "space_group": "Fm-3m", "share_of_atoms": 0.5, "formation_energy_eV_per_atom": -1.003, "structure_is_from": "the Materials Project"}, {"formula": "ZrTe", "space_group": "P-6m2", "share_of_atoms": 0.5, "formation_energy_eV_per_atom": -1.039, "structure_is_from": "the Materials Project"}], "energy_above_that_mixture_meV_per_atom": -10}, "notes_on_the_results": {"notes": ["Through its 3 C and 3 Te, each Zr shares a face with 1 Zr, edges with 9 Zr, and corners with 9 Zr (Zr–C/Te–Zr 140 to 177°).", "The crystal lies 19 meV per atom above another structure of this formula, one built by analogy with a form of Zr₂CS, in space group P6_3/mmc. That structure has a formation energy of −1.050 eV per atom and 18.2 Å³ per atom, and is listed with 8 atoms in its primitive cell. On its own mesh of k-points, that structure's gap is zero in r²SCAN.", "No lower state came from starting with parallel spins.", "Its electrons could fill whole bands, but these overlap the next by at least 0.87 eV."]}, "run_times": {"relaxation_and_ground_state": ["The learned potential PET-MAD, first guess at the structure, which DFT may not use (4 atoms): 12 s on 4 vCPUs (AMD EPYC).", "r²SCAN single point, 4 runs (4 atoms): from 6 s (500 k-points, light settings) to 9 s (500 k-points, spin-polarised, light settings) on 4 vCPUs (AMD EPYC), summing to 33 s.", "r²SCAN relaxation (4 atoms, 578 k-points, 6 steps): 13 s on 4 vCPUs (AMD EPYC).", "r²SCAN relaxation (4 atoms, 3,200 k-points, 5 steps): 17 s on 16 vCPUs (AMD EPYC).", "r²SCAN single point with band energies (4 atoms, 722 k-points, bands at 319 k-points): 17 s on 4 vCPUs (AMD EPYC).", "r²SCAN single point with density of states (4 atoms, 2,048 k-points): 21 s on 4 vCPUs (AMD EPYC).", "r²SCAN+SOC single point with density of states (4 atoms, 2,048 k-points): 18 s on 16 vCPUs (AMD EPYC).", "Together these used 16 vCPU-minutes."]}}